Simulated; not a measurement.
{"formula": "Li3La2NpSe6", "space_group": "C2/m", "property": "band gap", "method": {"name": "HSE06, without phonons or spin–orbit coupling", "program": "dft", "known_error": "We have no test on such magnets, and in our tests on four magnetic dioxides of actinides HSE06 missed the measured gap by 0.3 eV on average."}, "notes": ["Whether the gap is direct is judged in the zone of the magnetic cell, which is twice as large as the crystal's primitive cell and folds its bands.", "Spin–orbit coupling, which is left out, splits a partly filled f shell, and may change this gap markedly.", "The remaining notes are on the crystal's structure and ground state.", "A partly filled 5f shell has several states in r²SCAN, and a calculation can end in one that is up to 0.1 eV per atom above the lowest, with another gap and another ranking of the magnetic orders.", "The ground state's moments on neptunium are the spins alone, without the orbital moments that spin–orbit coupling brings. The real moments on neptunium, and their order, may be quite different, or they may vanish.", "r²SCAN puts the filled 5f levels of neptunium too high and the empty ones too low, so the real gap may be much wider than r²SCAN's.", "r²SCAN+rVV10 can choose the wrong magnetic order, or give one to a crystal that really has none."], "caution": "The crystal's structure or ground state is in some doubt; see the notes after the results.", "structure": {"cell": {"a": 7.353, "b": 12.75, "c": 6.886, "beta": 110.73}, "sites": [["Li", "2a", 0, 0, 0], ["Li", "4g", 0, 0.3391, 0], ["La", "4h", 0, 0.1671, 0.5], ["Np", "2d", 0, 0.5, 0.5], ["Se", "4i", 0.2584, 0, 0.7595], ["Se", "8j", 0.2503, 0.3364, 0.7613]], "relaxed_in": "r²SCAN+rVV10", "starting_structure": "a calculated one from the Alexandria database"}, "values": {"band_gap_eV": 1.91, "gap_type": "indirect", "least_direct_gap_eV": 2.03, "band_gap_with_spin_orbit_eV": null}, "ground_state": {"method": "r²SCAN+rVV10", "program": "dft", "energy_above_hull_meV_per_atom": 32, "band_gap_eV": 1.15, "band_gap_with_spin_orbit_eV": 0.95, "magnetic_order": "antiferromagnetic"}, "notes_on_the_results": {"notes": ["HSE06 was started in more than one way, since it can stay in whichever state of an open shell it begins with.", "The run that is given began from a filling of the orbitals that a search in PBEsol+U had found, with a U on the d or f orbitals in its semilocal first stage alone.", "It ends 0.3 meV per atom below the state that HSE06 reaches from r²SCAN+rVV10's moments alone, on the same structure.", "Another state of the electrons lies only 0.3 meV per atom above this one in HSE06, and has a gap of about 1.8 eV, so the result hangs on a very small difference in energy.", "HSE06 with spin–orbit coupling isn't set up here for magnets. The change that the coupling makes in r²SCAN+rVV10 would leave a gap of 1.71 eV, but what it does to this partly filled shell there needn't hold in HSE06.", "The remaining notes are on the crystal's structure and ground state.", "The ground state's band edges weren't searched for again with spin–orbit coupling, so its gap with that may be too wide.", "A run with spin–orbit coupling can settle in several states, so it was started both afresh and from the saved density of a run without the coupling. The start from the density gives the values with the coupling, since it ended 17 meV per Np atom below the fresh start, which had a gap of 0.81 eV. These starts can't rule out a still lower state. Each run that read the density was on the DFT code, and its time includes a repeat of the run that saved it."]}, "run_times": {"this_property": ["HSE06 single point with band energies, 2 runs (24 atoms, 18 k-points, bands at 6 k-points, spin-polarised): 21 to 37 min each on 32 vCPUs (Intel Xeon).", "PBEsol+U single point, with its SCF unconverged (24 atoms, 4 k-points, spin-polarised): 1.9 min on 4 vCPUs (Intel Xeon).", "PBEsol+U single point, 2 runs (24 atoms, 4 k-points, spin-polarised): 23 s to 2.9 min each on 4 vCPUs (Intel Xeon).", "PBEsol+U search for the lowest filling of the orbitals (24 atoms, 4 k-points, spin-polarised, light settings): 5.5 min on 4 vCPUs (Intel Xeon).", "Together these used 32 vCPU-hours."]}}